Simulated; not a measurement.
{"subject": "Diffusion of one Ru adatom on bare monoclinic HfO₂(-111)", "series": ["Adatoms on bare monoclinic HfO₂(-111), in which the adatom changes", "Ru adatoms on bare faces of compounds and semiconductors, in which the substrate changes"], "substrate": "The cell has Hf₃₆O₇₂ and one adatom, in 11.87 × 12.09 Å at 114°, and is 24.3 Å high. The slab was cut from the bulk crystal, with 3 trilayers, of which the lowest is held. Its back is bare. Its lattice constants are r²SCAN+rVV10's. The clean slab was relaxed in each semilocal method, also from one random shake, which found nothing lower by over 0.02 eV.", "method": {"r²SCAN+rVV10": "Plane-wave PAW in the DFT code, with a cutoff of 570 eV (the middle of a smooth one), 2 × 2 k-points centred on Γ, Gaussian smearing of 0.01 eV extrapolated to zero, and a dipole correction. Spin is collinear, with a free moment. Each site and saddle is converged to 0.03 eV/Å on DFT's own forces, and each saddle's DFT curvature along its path is negative or nearly zero, unless a doubt says otherwise. Forces had an SCF tolerance of 1e-6 eV an atom, which is looser than the default. Each energy had the default, and the program's search for lower electronic states.", "rev-vdW-DF2": "Converged in the same way in the same cell, with a cutoff of 510 eV. r²SCAN+rVV10's points didn't give its barriers, so it had a search of its own, from those paths.", "PBEsol": "Converged in the same way in the same cell, with a cutoff of 510 eV. r²SCAN+rVV10's points didn't give its barriers, so it had a search of its own, from those paths.", "HSE06+D3(BJ)": "Single points on r²SCAN+rVV10's structures, at 510 eV, with the search for lower electronic states. D3 has its published weights, under which its coefficients can jump along a path, so the barriers are HSE06's without it. Only each route's highest saddle was repeated.", "search": "The learned potential PET-MAD-S v1.6.0, corrected to this case's 199 r²SCAN+rVV10 points, proposed the structures. From 31 unlike places it found 11 sites and traced 22 paths between sites. Exchange with the surface's atoms isn't covered. Every energy here is DFT's, but which sites a saddle joins, and the stability of each point in other directions, rest on that corrected potential. One more round let routes stop at minima beneath the surface that lie above the lowest site, and gave no clearly lower route on the corrected potential.", "left_out": "The energies have no zero-point or thermal part, and no spin–orbit coupling. The cell is neutral, and the surface has no defects but those named."}, "known_errors": ["Against 87 measured barriers on flat faces, mostly of metals, r²SCAN+rVV10's median error is 26% (0.08 eV), more often too high than too low, which misses our mark of 20%. Between cases that share an adatom or a substrate and differ by over 0.1 eV, it has the right order in 169 of 186 pairs, with a mean error of 47% of the mean difference. The measurements have errors too, and those of different laboratories sometimes differ severalfold. Only 9 of them aren't on metals (Ge(001), Si(001), TiO2(110), graphene), and there the median error is 31% (0.09 eV), or 26% in PBEsol.", "Against 26 measured adsorption energies of metal atoms, nearly all on metals, r²SCAN+rVV10's median error is 26% (0.53 eV; always guessing the measured median gives 15%), and it binds too strongly in 21. That misses our mark of 10%.", "A harder search from other starts, begun on another potential, was made for 19 random cases of this sort (4 slower ones, on the less symmetric faces above all, had not ended, and may do worse). It changed 1 of 18 barriers by over 0.03 eV (+0.12 eV), and 3 more had a value in only one of the searches. Rearranged structures are only met by chance, and it met one over 0.1 eV below the usual search's lowest in 4 of those cases. In one its lowest site was 0.1 eV (3%) lower.", "Thicker or wider slabs of this sort weren't tried with an adatom."], "meanings": "An adsorption energy is from the clean slab and the free atom, and is negative where the atom binds. A barrier for hopping is the highest saddle on the lowest route that was found from the adatom's lowest site to a copy of it, less that site's energy. A structure counts as rearranged, and not as a site, if an atom of the slab has left its place, or if the adatom lies over 2 Å below where it would touch the slab from above (by covalent radii).", "doubts": ["Some of these results are doubtful; see the notes after them."], "energies_eV": {"barrier for hopping, in the easiest direction": {"r²SCAN+rVV10": 1.17, "rev-vdW-DF2": 1.112, "PBEsol": 1.376, "HSE06": 1.021}, "barrier for hopping, in any other direction": {"r²SCAN+rVV10": 1.271, "rev-vdW-DF2": 1.206, "PBEsol": 1.427, "HSE06": 1.171}, "adsorption energy": {"r²SCAN+rVV10": -2.915, "rev-vdW-DF2": -3.086, "PBEsol": -3.633, "HSE06+D3(BJ)": -2.64}, "adsorption energy in the rearranged structure": {"r²SCAN+rVV10": -3.305}}, "agreement_between_methods": ["The barrier for hopping spans 0.355 eV among these 4 methods, or 30% of their mean size.", "The adsorption energy spans 0.993 eV among these 4 methods, or 32% of their mean size.", "They agree on the sign of each energy that more than one of them gives."], "routes_in_r²SCAN+rVV10": {"barrier for hopping, in the easiest direction": "On the corrected potential the route has 7 moves, of 1.8, 0.5, 0.9, 2.1, 2.3, 2.8 and 0.3 Å, and advances by (5.6, -3.7) Å.", "barrier for hopping, in any other direction": "On the corrected potential the route has 7 moves, of 0.3, 2.8, 1.8, 2.0, 0.9, 0.5 and 1.8 Å, and advances by (-6.3, -3.7) Å."}, "sites_and_saddles_in_r²SCAN+rVV10": {"lowest site": {"nearest_neighbours_A": "1 O at 2.02, 1 O at 2.18, 1 O at 2.26, 1 Hf at 2.53, 1 Hf at 2.62", "height_over_the_clean_slab's_outermost_atom_A": 0.32, "most_displaced_atom_of_the_slab": "O, by 1.19 Å, with its neighbours 1 Ru at 2.02, 1 Hf at 2.03, 1 Hf at 2.26 Å", "adatom's_Bader_charge_e": 0.23, "adatom's_Hirshfeld_moment_muB": 1.69, "cell's_moment_muB": 2.0, "highest_filled_and_lowest_empty_level_at_the_sampled_k_points_from_the_vacuum_eV": {"r²SCAN+rVV10": [-5.05, -3.14], "HSE06+D3(BJ)": [-5.45, -2.48]}, "atoms_around_the_adatom_A": "Ru 0.00 0.00 0.00; O -1.64 1.16 -0.17; O 1.64 1.40 -0.30; O 1.52 -1.19 -1.17; Hf -0.53 -1.99 -1.47; Hf 0.00 2.32 -1.22; Hf 2.67 0.53 -1.78; O 0.99 1.45 -2.80; O -2.48 -1.20 -2.13; Hf -3.01 0.80 -1.62; O -1.74 2.28 -2.51; O 0.72 -3.60 -1.34; O -1.78 -3.43 -0.73; O -0.46 -2.03 -3.49"}, "saddle of the hop in the easiest direction": {"energy_over_the_lowest_site_eV": 1.17, "nearest_neighbours_A": "1 O at 1.91, 1 Hf at 2.77, 1 Hf at 3.20", "height_over_the_clean_slab's_outermost_atom_A": 1.03, "most_displaced_atom_of_the_slab": "O, by 0.21 Å", "adatom's_Bader_charge_e": 0.06, "adatom's_Hirshfeld_moment_muB": 1.9, "cell's_moment_muB": 2.0, "highest_filled_and_lowest_empty_level_at_the_sampled_k_points_from_the_vacuum_eV": {"r²SCAN+rVV10": [-4.7, -3.29], "HSE06+D3(BJ)": [-5.15, -2.64]}, "adatom's_rough_share_of_the_motion_along_the_path": 0.72, "atoms_around_the_adatom_A": "Ru 0.00 0.00 0.00; O 0.90 0.19 -1.67; Hf -1.21 0.62 -2.41; Hf 1.33 -1.93 -2.18; O -0.71 -1.38 -2.95; Hf 1.96 2.17 -1.94; O -3.12 0.09 -2.03; O 0.11 -3.46 -1.48; O 3.45 1.25 -1.03; O 0.06 2.17 -3.14; O -2.84 -2.44 -1.03; O -2.32 2.41 -2.23; O 3.33 -1.29 -2.15"}, "saddle of the hop in another direction": {"energy_over_the_lowest_site_eV": 1.271, "nearest_neighbours_A": "1 O at 2.11, 1 O at 2.14, 1 Hf at 2.55", "height_over_the_clean_slab's_outermost_atom_A": 0.95, "most_displaced_atom_of_the_slab": "O, by 0.42 Å", "adatom's_Bader_charge_e": 0.19, "adatom's_Hirshfeld_moment_muB": 1.99, "cell's_moment_muB": 2.0, "highest_filled_and_lowest_empty_level_at_the_sampled_k_points_from_the_vacuum_eV": {"r²SCAN+rVV10": [-4.11, -2.93], "HSE06+D3(BJ)": [-4.49, -2.52]}, "adatom's_rough_share_of_the_motion_along_the_path": 0.74, "atoms_around_the_adatom_A": "Ru 0.00 0.00 0.00; O 1.59 0.40 -1.32; O -1.55 1.19 -0.89; Hf -0.37 0.50 -2.48; O -1.66 -1.10 -2.49; O 0.82 -1.33 -3.11; Hf 2.65 -1.50 -1.82; Hf -0.42 -2.87 -2.33; O 0.67 2.39 -2.87; Hf 2.73 1.97 -2.12; O 1.51 -3.37 -1.54; Hf -2.98 2.21 -1.86"}, "other site 1": {"energy_over_the_lowest_site_eV": 0.421, "nearest_neighbours_A": "1 O at 2.03, 1 O at 2.08, 1 O at 2.52, 1 Hf at 2.58, 1 Hf at 2.73, 1 Hf at 2.77", "height_over_the_clean_slab's_outermost_atom_A": 0.28, "most_displaced_atom_of_the_slab": "O, by 0.63 Å", "adatom's_Bader_charge_e": 0.13, "adatom's_Hirshfeld_moment_muB": -0.01, "highest_filled_and_lowest_empty_level_at_the_sampled_k_points_from_the_vacuum_eV": {"r²SCAN+rVV10": [-4.64, -2.87]}, "atoms_around_the_adatom_A": "Ru 0.00 0.00 0.00; O -0.08 -0.03 -2.03; O 0.09 2.06 -0.25; O -0.66 -2.24 -0.95; Hf -2.04 -0.63 -1.44; Hf 1.34 1.54 -1.82; Hf 1.22 -1.83 -1.68; O -2.63 1.46 -0.83; O 2.44 -0.29 -2.45; O 3.14 1.50 -0.75; Hf -1.38 3.24 -1.21; O -0.36 2.65 -2.79; O -3.17 -2.24 -0.76; O 3.13 -2.30 -0.87; O -2.03 -1.15 -3.44"}, "rearranged structure": {"energy_over_the_lowest_site_eV": -0.39, "nearest_neighbours_A": "1 O at 1.88, 1 O at 2.07, 1 Hf at 2.59, 1 Hf at 2.82", "height_over_the_clean_slab's_outermost_atom_A": 0.5, "most_displaced_atom_of_the_slab": "O, by 1.66 Å, with its neighbours 1 Ru at 1.88, 1 Hf at 1.96 Å", "adatom's_Bader_charge_e": 0.13, "adatom's_Hirshfeld_moment_muB": 1.69, "cell's_moment_muB": 2.0, "highest_filled_and_lowest_empty_level_at_the_sampled_k_points_from_the_vacuum_eV": {"r²SCAN+rVV10": [-5.43, -3.36]}, "atoms_around_the_adatom_A": "Ru 0.00 0.00 0.00; O -1.88 0.03 0.06; O 1.87 0.73 -0.50; Hf 0.56 1.99 -1.56; Hf 0.00 -2.28 -1.65; O 1.99 -1.63 -1.77; Hf -2.61 0.31 -1.74; O -1.29 1.79 -2.58; O -1.99 -1.63 -2.36; O 1.58 1.13 -3.04; Hf 3.14 0.05 -1.99; O -0.58 3.75 -1.01; O -1.25 -3.78 -0.94"}}, "in_the_other_searches": {"rev-vdW-DF2": {"lowest site": {"nearest_neighbours_A": "1 O at 2.01, 1 O at 2.18, 1 O at 2.25, 1 Hf at 2.54, 1 Hf at 2.62", "size_of_the_adatom's_moment_muB": 1.61}, "saddle of the easiest hop": {"nearest_neighbours_A": "1 O at 2.18, 1 O at 2.20, 1 Hf at 2.56", "size_of_the_adatom's_moment_muB": 1.75}}, "PBEsol": {"lowest site": {"nearest_neighbours_A": "1 O at 1.99, 1 O at 2.15, 1 O at 2.21, 1 Hf at 2.52, 1 Hf at 2.60", "size_of_the_adatom's_moment_muB": 1.58}, "saddle of the easiest hop": {"nearest_neighbours_A": "1 O at 2.03, 1 O at 2.44, 1 Hf at 2.59", "size_of_the_adatom's_moment_muB": 1.87}}}, "clean_surface": {"band_edges_on_a_Γ_centred_2x2_mesh_from_the_vacuum_eV": {"r²SCAN+rVV10": [-6.84, -2.36], "HSE06+D3(BJ)": [-7.53, -1.91]}, "the_same_at_the_k_points_of_the_adatom's_runs,_which_can_miss_the_edges": {"r²SCAN+rVV10": [-6.84, -2.36], "HSE06+D3(BJ)": [-7.53, -1.91]}}, "free_atom": {"moment_muB": {"r²SCAN+rVV10": 4.0, "rev-vdW-DF2": 4.0, "PBEsol": 4.0, "HSE06+D3(BJ)": 4.0}}, "notes_on_the_results": {"doubts": ["The search in r²SCAN+rVV10 and rev-vdW-DF2 ended with a site or path that DFT hadn't converged and that might change a barrier.", "r²SCAN+rVV10 converged on a lower saddle than the one given, which the search's last paths don't include, so it may have missed a lower route.", "PBEsol converged on a lower saddle than the one given, which the search's last paths don't include, so it may have missed a lower route.", "The search met a structure in which the atom has gone beneath the surface, or displaced or reacted with its atoms, and which is 0.39 eV lower in r²SCAN+rVV10, 0.45 eV lower in rev-vdW-DF2 and 0.43 eV lower in PBEsol. So any barriers are those of a metastable adatom, and the barrier to that structure, which wasn't calculated, may be lower.", "In r²SCAN+rVV10, rev-vdW-DF2 and PBEsol a path between sites that is lower than the hop leads down into a rearranged structure, on the corrected potential. It wasn't counted as a hop, so the atom may well sink or react before it hops, and no rates are given.", "For the lowest site, the program warned in HSE06+D3(BJ) that D3's coefficients switch near this geometry, which affects the adsorption energy."]}, "run_times": ["r²SCAN+rVV10 relaxation of a clean slab (108 atoms): 314 s on 16 vCPUs (AMD EPYC).", "search for sites and paths on the learned potential PET-MAD-S v1.6.0 (109 atoms): 4,612 s on 8 vCPUs (AMD EPYC).", "r²SCAN+rVV10 single points that steer the search in the DFT code, 31 runs (109 atoms): 270 to 1,462 s each on 16 vCPUs (AMD EPYC, Intel Xeon).", "search for sites and paths on the learned potential PET-MAD-S v1.6.0, corrected to the DFT points so far, 3 runs (109 atoms): 4,648 to 8,969 s each on 8 vCPUs (AMD EPYC).", "r²SCAN+rVV10 points that settle a minimum, and its search for lower states, in the DFT code, 5 runs (109 atoms): 1,283 to 3,308 s each on 16 vCPUs (AMD EPYC, Intel Xeon).", "r²SCAN+rVV10 points that settle a saddle, and its search for lower states, in the DFT code, 16 runs (109 atoms): 614 to 13,122 s each on 16 vCPUs (AMD EPYC, Intel Xeon).", "search for sites and paths on the learned potential PET-MAD-S v1.6.0, corrected to the DFT points so far, 27 runs (109 atoms): 2,568 to 19,429 s each on 16 vCPUs (AMD EPYC, Intel Xeon).", "r²SCAN+rVV10 single point of a clean slab, with the search for lower states, in the DFT code (108 atoms): 227 s on 16 vCPUs (AMD EPYC).", "r²SCAN+rVV10 states of a free atom in the DFT code (1 atoms): 60 s on 8 vCPUs (AMD EPYC).", "r²SCAN+rVV10 single point of a clean slab, for its band edges, in the DFT code (108 atoms): 9 s on one H200.", "r²SCAN+rVV10 single points for the adatom's vibrations in the DFT code, 3 runs (109 atoms): 1,299 to 3,028 s each on 16 vCPUs (AMD EPYC 9755, Intel Xeon).", "rev-vdW-DF2 relaxation of a clean slab, 2 runs (108 atoms): 100 to 185 s each on 16 vCPUs (AMD EPYC, Intel Xeon 6975P-C).", "rev-vdW-DF2 single point of a clean slab, with the search for lower states, in the DFT code (108 atoms): 292 s on 16 vCPUs (Intel Xeon).", "rev-vdW-DF2 states of a free atom in the DFT code (1 atoms): 30 s on 8 vCPUs (AMD EPYC).", "rev-vdW-DF2 points that settle a saddle, and its search for lower states, in the DFT code, 22 runs (109 atoms): 693 to 7,477 s each on 16 vCPUs (AMD EPYC, AMD EPYC 9755, Intel Xeon, Intel Xeon 6975P-C, Intel Xeon Platinum 8259CL).", "rev-vdW-DF2 points that settle a minimum, and its search for lower states, in the DFT code, 7 runs (109 atoms): 476 to 1,788 s each on 16 vCPUs (AMD EPYC, AMD EPYC 9755, Intel Xeon).", "rev-vdW-DF2 single points that steer the search in the DFT code, 29 runs (109 atoms): 152 to 1,177 s each on 16 vCPUs (AMD EPYC, AMD EPYC 9755, Intel Xeon, Intel Xeon 6975P-C).", "PBEsol relaxation of a clean slab, 2 runs (108 atoms): 100 to 491 s each on 16 vCPUs (Intel Xeon, Intel Xeon 6975P-C).", "PBEsol single point of a clean slab, with the search for lower states, in the DFT code (108 atoms): 836 s on 16 vCPUs (Intel Xeon).", "PBEsol states of a free atom in the DFT code (1 atoms): 14 s on 8 vCPUs (AMD EPYC).", "PBEsol points that settle a saddle, and its search for lower states, in the DFT code, 15 runs (109 atoms): 471 to 4,413 s each on 16 vCPUs (AMD EPYC, AMD EPYC 9755, Intel Xeon, Intel Xeon 6975P-C, Intel Xeon Platinum 8488C).", "PBEsol points that settle a minimum, and its search for lower states, in the DFT code, 3 runs (109 atoms): 365 to 3,254 s each on 16 vCPUs (AMD EPYC, Intel Xeon).", "PBEsol single points that steer the search in the DFT code, 20 runs (109 atoms): 216 to 711 s each on 16 vCPUs (AMD EPYC, AMD EPYC 9755, Intel Xeon, Intel Xeon 6975P-C).", "HSE06+D3(BJ) single point of a clean slab, with the search for lower states, in the DFT code (108 atoms): 1,748 s on 32 vCPUs (AMD EPYC).", "HSE06+D3(BJ) states of a free atom in the DFT code (1 atoms): 48 s on 8 vCPUs (AMD EPYC).", "HSE06+D3(BJ) single point of a clean slab, for its band edges, in the DFT code (108 atoms): 179 s on 32 vCPUs (AMD EPYC).", "HSE06+D3(BJ) single points, with no result as it ran out of memory: 7,645 s on 32 vCPUs (Intel Xeon).", "HSE06+D3(BJ) single points, with the search for lower states, in the DFT code (109 atoms): 7,929 s on 60 vCPUs (AMD EPYC)."]}